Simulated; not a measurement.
{"formula": "KSnBrF2", "space_group": "P2_1/m", "property": "Mössbauer parameters", "of": {"nucleus": "119Sn"}, "method": {"name": "r²SCAN+rVV10", "program": "dft", "known_error": "In our tests its isomer shifts missed 27 measured ones by 0.12 mm/s on average, and its splittings were typically a quarter off, and too large for tin(II)."}, "notes": ["The parameters are for atoms at rest. Velocities are for the γ ray of 23.87 keV. The splitting has the sign of eQVzz, for the excited level's tabulated quadrupole moment Q of −132 mb (Stone, IAEA, INDC(NDS)-0833, 2021).", "The isomer shift is against CaSnO₃ or SnO₂, from the density at the nucleus by a straight line that is fitted to the measured shifts of 27 sites. How well it ranks similar crystals hasn't been tested.", "Spin–orbit coupling is left out, which can move the gradients at and beside Sn. In our tests it moved some heavy elements' by next to nothing, and Bi's in Bi₂Se₃ by over half.", "The remaining notes are on the crystal's structure and ground state.", "The gap of a halide in r²SCAN+rVV10 is typically 25 to 35% too narrow, by our tests."], "values": {"sites": {"Sn": {"isomer_shift_mm_per_s": 3.65, "quadrupole_splitting_mm_per_s": 1.82, "Vzz_1e21_V_per_m2": -21.8, "asymmetry": 0.23, "Vzz_axis": "at 15° to its shortest bond (to F)"}}}, "structure": {"cell": {"a": 6.869, "b": 4.318, "c": 8.057, "beta": 99.53}, "sites": [["K", "2e", 0.1839, 0.25, 0.4082], ["Sn", "2e", 0.2016, 0.25, 0.9165], ["Br", "2e", 0.6192, 0.25, 0.3084], ["F", "2e", 0.9472, 0.25, 0.0663], ["F", "2e", 0.9967, 0.25, 0.701]], "relaxed_in": "r²SCAN+rVV10", "starting_structure": "a calculated one from the Alexandria database"}, "ground_state": {"method": "r²SCAN+rVV10", "program": "dft", "energy_above_hull_meV_per_atom": 19, "magnetic_order": "none"}, "notes_on_the_results": {"notes": ["By Löwdin's projections, Sn's valence shell holds 1.80 s and 1.20 p electrons, of which the p orbital along the axis of Vzz holds 0.49 electrons, and the two across it 0.36 each on average. These counts move charge from anions to cations, so they compare only between sites with like neighbours, and to about 0.03 electron. In our tests an imbalance of under 0.2 electron followed the gradient poorly. In a few test crystals an s electron was worth about +3.6 mm/s of shift, and a p electron −0.4."]}, "run_times": {"this_property": ["r²SCAN+rVV10 single point with electric field gradients (10 atoms, 168 k-points): 8 s on 16 vCPUs (Intel Xeon).", "r²SCAN+rVV10 single point (10 atoms, 168 k-points): 11 s on 16 vCPUs (Intel Xeon).", "Together these used 5.1 vCPU-minutes."]}}